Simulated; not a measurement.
{"compound": "Al(C6H15N)Br3", "formula": "C6H15AlBr3N", "g_per_mol": 367.9, "ligands_with_charges_guessed_from_their_bond_lengths": {"C6H15N": "CCN(CC)CC, bound by 1 N", "Br": "[Br-], bound by 1 Br"}, "crystal": "The start is a measured structure (at 123 K, Alexey Y. Timoshkin et al., 2012, doi:10.1021/ic301507c; COD 4330867). Some of its sites were disordered, and only one of each was kept. As it's used here, it's in Pna2_1 and is made of molecules, with 4 C6H15AlBr3N in a primitive cell.", "method": "Plane-wave PAW DFT in VASP 6.6.1, at 520 eV, without spin–orbit coupling. rev-vdW-DF2 relaxed the crystal, with its cell and in its starting symmetry unless a mode at Γ proved clearly unstable, and the free molecule. r²SCAN-D4, r²SCAN+rVV10 and, in all but the dearest crystals, PBE0-D4 are single points on those structures. The compound is taken to stay this crystal and to evaporate whole: melting, other crystal forms, the loss of a ligand and decomposition weren't calculated, so a value doesn't show that it can be sublimed. Each molecule is in a cube that keeps it over 9 Å from its images, with a dipole correction. The crystal's k-mesh is 2×2×2 for its energies, in a primitive cell of 7.4×12.0×13.3 Å, and repeats over at least 10.5 Å for its relaxation. PBE0's exact exchange is cut off at 7 Å in both phases. No larger or smaller molecule was tried in the vapour. Its vibrations weren't calculated, so it has no vapour pressure, and the crystal's stability is untested.", "known_errors": ["In a check against measurements, rev-vdW-DF2 met our marks for enthalpies and temperatures, but missed our mark for changes between like compounds. They're mostly halides, carbonyls, cyclopentadienyls and β-diketonates, with no amide or alkoxide. Some vibrations, single points and gases' shapes were redone after its first scores.", "On 69 measured crystals the enthalpy's mean error was 13% in rev-vdW-DF2, 13% in r²SCAN-D4, 19% in r²SCAN+rVV10 and 11% in PBE0-D4, with biases of +8%, +3%, +17% and +3%. Part of that is the measurements', as two of one compound differ by 13% on average, in the 39 that have several. In rev-vdW-DF2 the change between 92 like pairs was off by 14 kJ/mol (81% of its mean size), with the right sign in 40 of the 53 changes of 10 kJ/mol or more.", "On 29, the kelvins at which a measured pressure is reached were off by 8%, 12%, 8% and 12%, in that order of methods, and the pressures by a mean 1.0, 1.6, 1.0 and 1.7 powers of ten. For the 16 metal-organics, hypothetical packings included, log10 of the calculated pressure over the measured one averaged +1.2, +1.9, +0.1 and +2.4, and 9 M(acac)3's entropies of sublimation were 12 to 20% too high, which r²SCAN+rVV10's high enthalpies offset.", "Hypothetical packings were off by 24% in 25 enthalpies and 15% in 6 temperatures, in rev-vdW-DF2. The worst temperature, ZrBr4's, was off by -44%.", "A second DFT program, our DFT code, repeated 44 early crystals' static energies on the same structures. It differed by a mean 1.5% in r²SCAN+rVV10, but was always lower in rev-vdW-DF2: by 4 to 7% for compounds with carbon, and by up to 18% for halides.", "In small crystals, 680 eV (six tested) or finer grids (five) moved the static energies by 0.6% at most. Another 3 Å on the least vacuum and the mesh's least repeat (eleven) moved them by up to 0.3%, or 2% in SbI3. A larger cell for the vibrations moved six crystals' entropies by up to 1.6%, and their lowest optical modes by up to 7%, but in 39 whose first cell had forces of over 0.04 eV/Å it moved the entropy by up to 6%, and in 17 of those a low mode by 10 to 58%. ", "For a random 30 early molecules of over 35 atoms, a longer search of the gas's shapes, from another seed, gained at most 0.6 kJ/mol (0.3% of the static energy). "], "spin": {"net_unpaired_electrons": "0", "about": "No other spin of the crystal's own molecule was calculated."}, "sublimation": [{"change": "Al(C6H15N)Br3, crystal → Al(C6H15N)Br3, gas", "static_energy_kJ_per_mol": {"rev-vdW-DF2": 118.3, "r²SCAN-D4": 102.1, "r²SCAN+rVV10": 116.1, "PBE0-D4": 106.2, "range": "16.2 kJ/mol, 15% of their mean size"}, "enthalpy_at_298_K_kJ_per_mol_guessed_as_2RT_less": {"rev-vdW-DF2": 113.3, "r²SCAN-D4": 97.1, "r²SCAN+rVV10": 111.1, "PBE0-D4": 101.2, "range": "16.2 kJ/mol, 15% of their mean size"}}], "parts_of_the_first_static_energy_kJ_per_mol": {"parting_the_rigid_molecules_in_rev-vdW-DF2": 121.7, "their_relaxing_in_the_gas_in_rev-vdW-DF2": -3.4, "the_D4_term_of_r²SCAN-D4": 51.1, "the_D4_term_of_PBE0-D4": 91.0}, "in_rev-vdW-DF2": {"mean_bonds_Å": {"measured": {"Al–Br": 2.285, "Al–N": 1.994}, "relaxed_crystal": {"Al–Br": 2.314, "Al–N": 2.011}, "gas": {"Al–Br": 2.302, "Al–N": 2.053}}, "crystal": {"density_g_per_cm3": 2.074, "short_contacts_between_molecules_Å": {"Br···H": 2.83, "C···H": 2.88, "C···C": 3.57, "Al···C": 4.36}, "space_group": "Pna2_1", "hall_symbol": "P 2c -2n", "cell_Å_and_degrees": [13.294, 7.365, 12.031, 90.0, 90.0, 90.0], "fractional_sites": "Br 0.0071 0.2216 0.2893; Br 0.7591 0.0772 0.4126; Br 0.7735 0.5087 0.2407; Al 0.8577 0.3243 0.3655; N 0.8911 0.4681 0.5027; C 0.9816 0.2066 0.6016; C 0.7085 0.5415 0.5552; C 0.9960 0.7060 0.3993; C 0.8969 0.3451 0.6037; C 0.8125 0.6127 0.5260; C 0.9921 0.5621 0.4899; H 0.9718 0.1152 0.6731; H 0.9799 0.1217 0.5262; H 0.0565 0.2689 0.6085; H 0.7067 0.4671 0.6345; H 0.6768 0.4544 0.4894; H 0.6584 0.6596 0.5648; H 0.9696 0.6537 0.3187; H 0.9520 0.8282 0.4193; H 0.0750 0.7481 0.3884; H 0.8244 0.2745 0.6094; H 0.9037 0.4352 0.6768; H 0.8080 0.6986 0.4516; H 0.8422 0.6969 0.5946; H 0.0101 0.6216 0.5718; H 0.0478 0.4560 0.4722"}, "gas": {"Al(C6H15N)Br3": {"search": "The learned potential OrbMol-v2 relaxed 24 shaken starts, with any groups turned, and no other isomer tried. DFT relaxed the shape that it has in the crystal's start, and the potential's lowest. They ended within 0.3 kJ/mol.", "ligand_atoms_at_bonding_distance": "Al has 3 Br and 1 N", "dipole_D": 7.33, "structure_Å": "Br 1.063 -1.784 1.157; Br 1.715 1.494 -0.692; Br -1.329 1.162 1.592; Al 0.123 0.074 0.175; N -0.994 -0.599 -1.411; C -2.528 -2.087 0.016; C 0.994 -1.662 -2.645; C -1.806 1.736 -2.114; C -1.543 -1.983 -1.139; C -0.159 -0.669 -2.671; C -2.165 0.322 -1.679; H -3.478 -1.571 -0.179; H -2.754 -3.153 0.168; H -2.107 -1.702 0.955; H 0.662 -2.708 -2.613; H 1.674 -1.483 -1.801; H 1.574 -1.526 -3.570; H -1.144 2.235 -1.393; H -1.338 1.776 -3.107; H -2.739 2.317 -2.163; H -0.681 -2.629 -0.934; H -2.014 -2.324 -2.080; H 0.240 0.338 -2.842; H -0.855 -0.908 -3.497; H -2.784 -0.173 -2.450; H -2.747 0.370 -0.751"}}}, "run_times": ["r²SCAN single point on a molecule, to choose its spin, in VASP (26 atoms): 82 s on 16 vCPUs (AMD EPYC).", "rev-vdW-DF2 relaxation of a crystal and its cell in VASP (104 atoms): 278 s on 16 vCPUs (AMD EPYC).", "single points on a crystal, up to r²SCAN+rVV10, in VASP (104 atoms): 222 s on 16 vCPUs (AMD EPYC).", "single points on a crystal, up to PBE0, in VASP (104 atoms): 1,011 s on 16 vCPUs (AMD EPYC).", "rev-vdW-DF2 single point on a molecule in its crystal's shape, in VASP (26 atoms): 46 s on 16 vCPUs (AMD EPYC).", "a search of a molecule's shapes, with the learned potential OrbMol-v2 (26 atoms): 49 s on 8 vCPUs (AMD EPYC).", "rev-vdW-DF2 relaxation of a molecule in VASP, 2 runs (26 atoms): 192 to 221 s each on 16 vCPUs (AMD EPYC).", "single points on a molecule, up to r²SCAN+rVV10, in VASP (26 atoms): 179 s on 16 vCPUs (AMD EPYC).", "single points on a molecule, up to PBE0, in VASP (26 atoms): 90 s on 16 vCPUs (AMD EPYC)."]}